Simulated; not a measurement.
{"formula": "FeAuF6", "space_group": "R-3", "property": "lattice thermal conductivity", "of": {"temperature_K": 600}, "method": {"name": "the phonons' Boltzmann equation with three-phonon, four-phonon and isotope scattering but none by spins, and wave-like tunnelling between branches, on forces from r²SCAN+U", "program": "The DFT code, phono3py 4.13 and FourPhonon 1.3, with our own scripts for the force constants", "known_error": "In our tests near 300 K, some in PBEsol, crystals that were too anharmonic for this method or had imaginary modes came out at 0.3 to 4 times the measured value."}, "notes": ["The crystal is taken as perfectly ordered, and any mixing of its elements on one kind of site, as in a solid solution, would usually lower the conductivity, and greatly if their masses differ widely.", "The forces are those of the ferrimagnetic state that was calculated, at 0 K. Heat that the spins carry is left out, and so is their scattering of phonons. That scattering would lower the lattice's part, above all where the spins are disordered. In our test at 300 K, MnF₂, MnO and MnTe, and NiO and Fe₂O₃ with a U, came out at 0.7 to 1.4 times their measured conductivities, but Cr₂O₃ at 3.4 times.", "Wavevectors q are in the reciprocal axes of the conventional cell.", "The values leave out spin–orbit coupling.", "The remaining notes are on the crystal's structure and ground state.", "r²SCAN+U can choose the wrong magnetic order, or give one to a crystal that really has none."], "caution": "Some of these results are doubtful; see the notes after them.", "structure": {"cell": {"a": 5.136, "c": 14.135}, "sites": [["Fe", "3a", 0, 0, 0], ["Au", "3b", 0, 0, 0.5], ["F", "18f", 0.0168, 0.3735, 0.7457]], "relaxed_in": "r²SCAN+U (U = 2.5 eV on Fe)", "starting_structure": "a calculated one, made by putting other elements into a structure from the Materials Project or the Crystallography Open Database and relaxing it with the learned potential PET-OMat"}, "values": {"conductivity_W_per_m_K": null}, "ground_state": {"method": "r²SCAN+U", "program": "dft", "energy_above_hull_meV_per_atom": 88, "magnetic_order": "ferrimagnetic"}, "notes_on_the_results": {"notes": ["The conductivity isn't settled, since in displacements as large as thermal motion's at 600 K the cubic forces are 30.9% of the harmonic ones, and we trust force constants of the lattice at rest only up to 30%. Its phonons' widths are on average 7.1% of their frequencies. The fitted force constants give no imaginary phonon.", "The solution itself came to 3.01 W/(m K), as a mean over directions. That and the figures below may be far off, and count as no values. In our tests, crystals that were too anharmonic mostly came out at 0.4 to 0.9 times their measured conductivities, but CuI at 4 times. The force constants were fitted to the forces in 170 randomly displaced supercells, with Born charges found by perturbation theory with PBEsol+U, on the crystal as relaxed in that, with a U of 2.5 eV on Au and 3.5 eV on Fe.", "By direction, the solution came to 2.63 W/(m K) in the plane of a and b, and 3.78 along c.", "The heat capacity is 2.95 MJ/(m³ K). In displacements as large as classical thermal motion's, the cubic forces are 31% of the harmonic ones. The strongest bonds set that figure, which says little of a loosely held atom. Over all the modes, most of which carry little heat, the phonons' widths are on average 7.1% of their frequencies. Four-phonon collisions make 19% of the scattering of those that carry the heat.", "Half of the heat is carried by phonons below 48 cm⁻¹, and nine tenths below 123, in a spectrum that reaches 578 and whose widest gap runs from 369 to 409. Half is carried by free paths of over 12 nm, in modes that hold 1.7% of the heat capacity. Half is carried by phonons that are faster than 2.8 km/s, and half by those that live longer than 4.2 ps. These medians follow whichever modes still carry the heat, so more scattering can raise them.", "By frequency, in steps of 50 cm⁻¹ from zero, the shares of the heat are 52, 36, 4, 2, 1 and 1%, with 4% above 300. By branch, counted from the lowest at each wavevector, the first 6 carry 38, 33, 17, 1, 1 and 1%, and the other 18 together 9%.", "These are the 8 modes with the largest shares of the heat on this mesh of 1,089 wavevectors, each with its number of equivalent wavevectors, its frequency, speed and lifetime, and their joint share: branch 2 at q = (1/11, 0, 0), ×6, 16 cm⁻¹, 3.6 km/s, 26 ps, 4.5%; branch 1 at q = (1/11, 0, 0), ×6, 12 cm⁻¹, 3.1 km/s, 35 ps, 4.5%; branch 2 at q = (0, 1/11, 1/3), ×6, 21 cm⁻¹, 3.2 km/s, 21 ps, 2.9%; branch 3 at q = (1/11, 0, 0), ×6, 24 cm⁻¹, 4.1 km/s, 11 ps, 2.4%; branch 1 at q = (0, 1/11, 1/3), ×6, 17 cm⁻¹, 2.3 km/s, 26 ps, 1.9%; branch 3 at q = (1/11, 0, 1/3), ×6, 38 cm⁻¹, 3.9 km/s, 5.4 ps, 1.1%; branch 2 at q = (2/11, −1/11, 1/3), ×6, 33 cm⁻¹, 3.7 km/s, 7.6 ps, 1.1%; branch 1 at q = (1/11, 0, 1/3), ×6, 16 cm⁻¹, 1.5 km/s, 34 ps, 1.1%. The modes nearest Γ also stand for the longer waves that the mesh misses, so their shares, and those of the lowest frequencies, depend on the mesh. The four-phonon rates are sampled at random, so the lifetime and share of a mode that is scattered mostly that way can be far off.", "It would be 21% higher without four-phonon scattering, the same with one isotope of each element, and 1% lower by relaxation times, which treat every collision as resisting the flow. Tunnelling between modes gives 14% of it, or 0.42 W/(m K), which is left out of the shares of the heat above. Our own correction for the longest sound waves, which phono3py's mesh samples poorly, gives 8% of the conductivity. In grains of 100 nm, whose walls scatter every phonon, it is 2.56 W/(m K), or 85% as much. That includes 0.42 W/(m K) of tunnelling, which was calculated again with the walls' scattering added to the modes' widths. Of the heat in those grains, tunnelling aside, half is carried below 53 cm⁻¹ and nine tenths below 145, and the lowest three branches carry 86%. With tunnelling, the conductivity within such a grain is 2.26 W/(m K) along a, 2.26 along b and 3.17 along c. Tunnelling isn't calculated again for the mean values without four-phonon scattering and with one isotope of each element, but is held at 0.42 W/(m K).", "By the fitted force constants, the lowest optical mode at Γ is 122 cm⁻¹, with 100% of its kinetic energy on F; and the lowest mode of the waves that double the cell, at q = (0, 1/2, 1), is 54 cm⁻¹, with 65% of its kinetic energy on Au, 21% on F and 14% on Fe. A mode can be low because its atoms are heavy, so these shares needn't show which atom is held most loosely.", "At 600 K its phonons are strongly damped. Heat then also shifts their frequencies, which is left out, and can change the value by a third or more.", "A separate calculation of its harmonic spectrum, by frozen waves, found no imaginary mode at its own wavevectors.", "The remaining notes are on the crystal's structure and ground state.", "The crystal has moments on Au, which has no U, and in our tests on such compounds the gap in r²SCAN+U was typically a third of HSE06's."]}, "run_times": {"this_property": ["Drawing of randomly displaced supercells: 1 s on 4 vCPUs (AMD EPYC).", "r²SCAN+U single point, 158 runs (spin-polarised): from 8 s (32 atoms, 12 k-points) to 83 s (40 atoms, 40 k-points) on 16 vCPUs, summing to 41 min.", "r²SCAN+U single point, 16 runs (24 atoms, 18 k-points, spin-polarised): 17 to 26 s each on 4 vCPUs (Intel Xeon), summing to 6.0 min.", "PBEsol+U single point, 2 runs (8 atoms, spin-polarised): 4 s (98 k-points) and 7 s (7×7×7 k-mesh) on 4 vCPUs (Intel Xeon).", "PBEsol+U relaxation (8 atoms, 98 k-points, spin-polarised, 6 steps): 7 s on 4 vCPUs (Intel Xeon).", "PBEsol+U single point with band energies, 2 runs (8 atoms, 7×7×7 k-mesh, spin-polarised): 10 s (bands at 44 k-points) and 11 s (bands at 93 k-points) on 4 vCPUs (Intel Xeon).", "PBEsol+U DFPT permittivity and Born charges with their ground state (8 atoms, 5×5×5 k-mesh, further k-points of its own for the field's response, spin-polarised): 42 s on 16 vCPUs (Intel Xeon).", "phono3py and FourPhonon, phonon Boltzmann transport with three-phonon scattering and randomly sampled four-phonon processes, after a fit of force constants to given forces (8 atoms, 1,089 three-phonon q-points): 2.4 min on 16 vCPUs (AMD EPYC).", "Together these used 12 vCPU-hours."]}}